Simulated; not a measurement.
{"material": "amorphous Si₄₃N₃₁H₂₆ at 2.597 g/cm³", "family": "covalent amorphous films", "design": {"base": "Si", "second": "N", "second_percent": 31, "third": "H", "third_percent": 26, "fourth": null, "fourth_percent": 0, "packing": 102}, "nominal_atomic_percent": {"H": 26.0, "N": 31.0, "Si": 43.0}, "method": "One cell of this glass, which learned potentials quenched from the melt and DFT then relaxed. One cell's values scatter about the glass's. Springs hindered gas molecules from forming while it was hot, and where there is Si they also hinder any O from bonding to C or H. The density is an input. So fast a quench leaves far more dangling bonds than a real film has, and the composition may really crystallise or unmix. VASP then calculated the cells in r²SCAN+rVV10 at one k-point, without spin. A cell counts as relaxed if no force is over 0.15 eV/Å. A learned potential proposes how the ions follow a strain or a field, and directions in which it slides are pinned. That can leave one cell's modulus a fifth too high. The moduli are Voigt's averages, an upper bound. Neighbours are counted within 0.4 Å of the sum of their covalent radii but not across four-membered rings, and their means are over the atoms other than hydrogen. The mean bond length averages each kind of bond's median, and leaves out bonds to hydrogen. The formation energy is from the elements' crystals and molecules, whose runs had their own cutoff and k-meshes, with no correction. The electrons' responses are plain r²SCAN's. The spectrum is of independent electrons on a finer mesh, with the empty bands raised by HSE06's shift. The index is at 633 nm, from ε∞ in a finite field, with that spectrum's dispersion. A defect's absorption can pull a cell's index below √ε∞.", "check_against_measurements": {"summary": "Against measurements on deposited films, at their measured densities, this method's mean error, and its root-mean-square error in a change, were: Young's modulus 15% high and 31% (9 cases, and 4 with no value); index 31% high and 76% (10 cases, and 7 with no value); dielectric constant κ 4% low and 23% (13 cases, and 1 with no value). Over amorphous materials of all sorts, they were 1% high and 2% for 50 bond lengths, and 1% high and 13% for 53 coordination numbers. The index did no better than predicting no change. No formation energy or thermal conductivity was compared.", "properties": {"Young's modulus": {"bar": "missed, with an error in a change of 31%, against a bar of 22% and 143% for predicting no change", "least_change_taken_as_resolved": "37%"}, "dielectric constant κ": {"bar": "missed, with an error in a change of 23%, against a bar of 15% and 40% for predicting no change", "least_change_taken_as_resolved": "27%"}, "mean bond length": {"bar": "missed, with an error in a change of 2.7% among films, against a bar of 2% and 22% for predicting no change", "least_change_taken_as_resolved": "4%"}, "mean coordination number": {"bar": "missed, with an error in a change of 13% (15% among films), against a bar of 10% and 69% for predicting no change", "least_change_taken_as_resolved": "17%"}}, "failed": {"refractive index": "an error in a change of 76%, against a bar of 3.5% and 18% for predicting no change"}}, "atoms_in_the_cell": {"H": 32, "N": 38, "Si": 53}, "density_g_per_cm3": 2.597, "youngs_modulus_gpa": 155.106, "mean_coordination": 3.615, "mean_bond_length_angstrom": 1.871, "formation_energy_ev_per_atom": -0.502, "pressure_gpa": 4.341, "bulk_modulus_gpa": 110.774, "shear_modulus_gpa": 61.228, "hse06_gap_between_levels_at_gamma_ev": 0.627, "failures": ["It gave no response to a field. Its ε∞ was very uneven or far too large, as a level in the gap can make it, and is left out."], "structure_from_the_learned_potential": {"cubic_cell_side_angstrom": 10.949, "positions_angstrom": {"H": [[2.725, 2.005, 3.757], [7.911, 8.823, 8.336], [9.159, 5.718, 0.409], [2.716, 10.329, 4.65], [0.566, 5.293, 7.882], [7.576, 3.912, 0.296], [5.074, 8.587, 2.659], [5.592, 2.139, 4.987], [7.331, 6.604, 5.769], [10.044, 2.795, 8.746], [5.566, 9.439, 8.143], [5.279, 4.097, 8.848], [5.072, 3.628, 3.771], [2.195, 3.719, 5.201], [1.35, 10.872, 8.81], [0.145, 5.56, 0.889], [4.315, 2.257, 2.548], [8.342, 2.093, 9.903], [0.357, 6.544, 9.73], [5.31, 5.695, 1.429], [8.96, 4.381, 9.634], [3.259, 4.412, 3.529], [4.612, 9.458, 4.798], [1.524, 7.75, 0.288], [4.65, 6.467, 3.698], [2.773, 0.52, 2.853], [0.278, 7.373, 2.269], [0.649, 9.688, 10.793], [6.833, 8.726, 6.493], [3.018, 10.131, 10.209], [5.225, 3.772, 0.736], [6.232, 7.346, 7.959]], "N": [[5.581, 0.119, 3.481], [7.56, 7.008, 1.93], [6.948, 9.825, 1.328], [8.666, 0.37, 8.066], [10.44, 9.248, 8.521], [9.276, 6.619, 8.326], [8.766, 8.237, 10.665], [10.882, 0.519, 6.447], [5.578, 6.094, 3.906], [9.583, 2.248, 1.764], [7.487, 4.59, 7.536], [1.203, 3.676, 2.134], [2.668, 6.366, 2.162], [0.362, 9.295, 4.296], [9.793, 5.023, 5.996], [4.857, 4.347, 6.319], [9.372, 9.131, 2.265], [7.284, 4.296, 4.915], [9.607, 4.559, 3.214], [2.276, 9.106, 2.395], [6.985, 0.166, 5.858], [7.086, 6.074, 10.016], [8.758, 2.343, 6.121], [7.284, 8.834, 4.06], [0.054, 2.371, 4.256], [9.216, 9.297, 6.099], [9.258, 0.032, 0.038], [0.564, 2.053, 10.837], [6.605, 0.173, 9.835], [1.001, 5.631, 4.206], [6.715, 1.823, 1.545], [6.429, 2.142, 7.765], [0.387, 7.235, 6.291], [2.763, 7.765, 4.935], [4.618, 0.329, 0.818], [9.503, 7.162, 4.241], [9.178, 0.245, 4.122], [0.305, 0.153, 2.015]], "Si": [[2.026, 4.982, 2.975], [10.617, 3.21, 2.794], [6.151, 9.56, 2.851], [8.6, 9.571, 0.803], [8.13, 6.744, 0.294], [2.019, 3.046, 7.995], [6.506, 5.744, 2.464], [4.274, 8.276, 5.66], [6.464, 7.731, 5.457], [9.971, 1.442, 5.255], [5.227, 1.184, 2.162], [1.81, 6.452, 5.518], [0.689, 5.326, 10.491], [8.07, 2.041, 2.516], [3.084, 0.562, 0.0], [6.409, 3.007, 0.268], [5.471, 0.683, 5.156], [2.829, 8.138, 9.098], [1.989, 2.754, 0.781], [10.365, 8.275, 5.301], [10.422, 1.085, 0.811], [8.269, 0.634, 9.709], [10.235, 5.599, 4.404], [8.1, 10.115, 5.062], [1.547, 1.165, 6.653], [3.697, 0.397, 6.881], [0.974, 9.541, 9.359], [10.353, 10.225, 3.176], [8.514, 7.891, 3.075], [1.993, 10.729, 1.843], [3.606, 5.955, 8.701], [5.815, 1.698, 9.367], [4.171, 9.29, 7.666], [5.709, 6.852, 9.257], [2.071, 9.133, 4.11], [5.772, 10.219, 0.106], [5.953, 3.805, 7.583], [8.407, 4.047, 6.179], [1.727, 2.366, 4.772], [4.544, 8.237, 10.666], [8.195, 5.366, 8.882], [2.92, 4.663, 10.48], [10.462, 6.058, 7.211], [3.593, 1.63, 8.888], [5.598, 4.547, 4.783], [3.837, 6.265, 0.89], [3.155, 4.806, 6.787], [7.93, 4.133, 3.345], [9.098, 8.234, 8.95], [1.611, 7.667, 1.745], [7.677, 1.289, 6.983], [0.268, 3.217, 9.549], [9.89, 10.359, 7.334]]}}, "structure_relaxed_by_dft": {"cubic_cell_side_angstrom": 10.949, "positions_angstrom": {"H": [[2.747, 1.924, 3.804], [7.88, 8.814, 8.351], [9.19, 5.698, 0.321], [2.737, 10.347, 4.639], [0.563, 5.263, 7.962], [7.565, 3.963, 0.242], [5.101, 8.585, 2.627], [5.559, 2.149, 4.968], [7.404, 6.626, 5.795], [10.055, 2.785, 8.752], [5.539, 9.487, 8.182], [5.249, 4.089, 8.818], [5.108, 3.718, 3.7], [2.185, 3.717, 5.146], [1.362, 10.855, 8.829], [0.11, 5.543, 0.961], [4.191, 2.236, 2.622], [8.329, 2.124, 9.887], [0.264, 6.575, 9.796], [5.272, 5.671, 1.454], [8.961, 4.362, 9.602], [3.301, 4.469, 3.579], [4.672, 9.414, 4.812], [1.451, 7.738, 0.311], [4.794, 6.538, 3.665], [2.728, 0.527, 2.817], [0.234, 7.335, 2.318], [0.653, 9.648, 10.816], [6.711, 8.712, 6.386], [3.013, 10.173, 10.109], [5.114, 3.987, 0.375], [6.188, 7.374, 7.975]], "N": [[5.552, 0.131, 3.452], [7.633, 6.956, 1.936], [6.959, 9.843, 1.311], [8.656, 0.359, 8.058], [10.442, 9.231, 8.545], [9.262, 6.614, 8.315], [8.763, 8.242, 10.671], [10.906, 0.503, 6.491], [5.724, 6.182, 3.92], [9.58, 2.283, 1.73], [7.483, 4.581, 7.515], [1.247, 3.649, 2.178], [2.641, 6.378, 2.185], [0.388, 9.253, 4.312], [9.816, 5.013, 6.022], [4.864, 4.375, 6.269], [9.385, 9.132, 2.276], [7.331, 4.291, 4.889], [9.647, 4.52, 3.268], [2.255, 9.088, 2.397], [6.985, 0.154, 5.842], [7.091, 6.094, 9.996], [8.775, 2.322, 6.11], [7.3, 8.811, 4.036], [0.074, 2.304, 4.248], [9.215, 9.239, 6.158], [9.27, 0.043, 0.022], [0.602, 2.059, 10.838], [6.588, 0.225, 9.844], [1.02, 5.638, 4.237], [6.556, 2.036, 1.531], [6.416, 2.138, 7.734], [0.413, 7.218, 6.332], [2.782, 7.784, 4.972], [4.592, 0.324, 0.812], [9.522, 7.155, 4.262], [9.266, 0.13, 4.242], [0.292, 0.145, 2.018]], "Si": [[2.044, 4.98, 3.003], [10.628, 3.181, 2.781], [6.164, 9.586, 2.835], [8.622, 9.586, 0.808], [8.154, 6.732, 0.281], [2.042, 3.1, 8.022], [6.564, 5.657, 2.403], [4.31, 8.251, 5.684], [6.454, 7.642, 5.346], [9.988, 1.391, 5.256], [5.162, 1.243, 2.147], [1.831, 6.466, 5.536], [0.6, 5.343, 10.533], [8.002, 1.935, 2.499], [3.049, 0.538, 10.939], [6.338, 3.144, 0.209], [5.474, 0.683, 5.129], [2.825, 8.118, 9.111], [2.052, 2.731, 0.803], [10.383, 8.258, 5.34], [10.424, 1.111, 0.816], [8.267, 0.657, 9.702], [10.254, 5.584, 4.428], [8.111, 10.063, 5.1], [1.542, 1.196, 6.721], [3.69, 0.382, 6.864], [0.983, 9.519, 9.383], [10.37, 10.209, 3.205], [8.546, 7.876, 3.073], [1.975, 10.704, 1.815], [3.585, 5.927, 8.739], [5.806, 1.747, 9.358], [4.161, 9.284, 7.675], [5.688, 6.845, 9.267], [2.093, 9.134, 4.117], [5.771, 10.251, 0.104], [5.942, 3.808, 7.549], [8.429, 4.027, 6.17], [1.735, 2.352, 4.775], [4.543, 8.24, 10.675], [8.184, 5.354, 8.867], [2.814, 4.716, 10.527], [10.48, 6.041, 7.246], [3.58, 1.635, 8.872], [5.654, 4.582, 4.757], [3.806, 6.297, 0.9], [3.175, 4.833, 6.792], [7.984, 4.015, 3.311], [9.082, 8.227, 8.95], [1.554, 7.65, 1.77], [7.672, 1.28, 6.968], [0.268, 3.229, 9.567], [9.898, 10.341, 7.361]]}}, "run_times": ["melt and quenches on learned NEPs in LAMMPS, and an anneal on PET-MAD-S 1.6, 6 runs (122 to 123 atoms): 3,406 to 6,017 s each on 4 vCPUs (AMD EPYC, Intel Xeon).", "r²SCAN+rVV10 relaxation in VASP, 6 runs (122 to 123 atoms): 506 to 2,365 s each on 16 vCPUs (AMD EPYC, Intel Xeon).", "r²SCAN response to a field in VASP, 4 runs (122 to 123 atoms): 752 to 1,958 s each on 16 vCPUs (AMD EPYC, Intel Xeon).", "r²SCAN+rVV10 force constants in VASP, 4 runs (122 to 123 atoms): 385 to 659 s each on 16 vCPUs (AMD EPYC, Intel Xeon).", "r²SCAN+rVV10 elastic constants in VASP, 6 runs (122 to 123 atoms): 673 to 1,348 s each on 16 vCPUs (AMD EPYC, Intel Xeon).", "HSE06 levels in VASP, 4 runs (122 to 123 atoms): 113 to 219 s each on 16 vCPUs (AMD EPYC, Intel Xeon).", "r²SCAN optical spectrum in VASP, 4 runs (122 to 123 atoms): 390 to 584 s each on 16 vCPUs (AMD EPYC, Intel Xeon)."]}